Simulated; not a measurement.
{"formula": "CsIO3", "space_group": "R3m", "property": "relaxed structure and ground state", "method": {"name": "SCAN", "program": "VASP 6.6.1", "in_general": "The crystal is relaxed with density functional theory in VASP, a plane-wave PAW code, using SCAN, a meta-GGA functional, with spin. DFT starts from a learned potential's guess (PET-MAD or PET-OMat) where that lies near the starting structure, and from the starting structure too where the guess goes far. A few collinear magnetic orders are tried wherever a moment survives, and the relaxation keeps the starting symmetry unless such an order lowers it. All this is at 0 K, for perfectly ordered crystals, without zero-point energy, spin–orbit coupling, a Hubbard U or long-range dispersion forces. VASP gives the energies, forces and stresses, and our own optimiser moves the atoms and the cell, with the stress corrected for the finite cutoff."}, "structure": {"cell": {"a": 6.608, "c": 8.058}, "sites": [["Cs", "3a", 0, 0, 0], ["I", "3a", 0, 0, 0.4841], ["O", "9b", 0.14, 0.86, 0.3788]], "relaxed_in": "SCAN", "starting_structure": "a calculated one from the Open Quantum Materials Database", "before_relaxation": {"space_group": "R3m", "cell": {"a": 6.53, "c": 8.004}, "sites": [["Cs", "3a", 0, 0, 0], ["I", "3a", 0, 0, 0.4803], ["O", "9b", 0.1435, 0.8565, 0.373]]}}, "values": {"volume_Å3_per_atom": 20.31, "density_g_per_cm3": 5.03, "formation_energy_eV_per_atom": -1.084, "band_gap_eV": 3.38, "least_direct_gap_eV": 3.38, "magnetic_order": "none"}, "notes_on_the_results": {"notes": ["Relaxed CsIO₃: space group R3m, 5 atoms in the primitive cell, 20.31 Å³ per atom, 5.03 g/cm³", "Neighbours: Cs has 12 O (3 at 3.21, 6 at 3.34 and 3 at 3.45 Å) [CsO₁₂ cuboctahedron]. I has 3 O at 1.81 Å [IO₃ trigonal pyramid]. O has 1 I at 1.81 Å and 4 Cs (1 at 3.21, 2 at 3.34 and 1 at 3.45 Å).", "Formation energy: −1.084 eV per atom, from bcc Cs (space group Im-3m), solid I₂ (space group Cmce) and O₂ molecules.", "Magnetism: no moments survive from a start with parallel spins.", "Band gap (SCAN): 3.38 eV, direct, at the zone-boundary point k = (0, 1, 0.5). Here k is in the reciprocal axes of the conventional cell."]}, "run_times": {"this_calculation": ["VASP, SCAN single point, 2 runs (5 atoms): 36 s (256 k-points) and 46 s (54 k-points, spin-polarised, light settings) on 4 vCPUs (AMD EPYC).", "The learned potential PET-OMat, finite-difference Hessian to precondition DFT's relaxation (5 atoms): 8 s on 4 vCPUs (Intel Xeon).", "VASP, SCAN relaxation (5 atoms, 54 k-points, 5 steps): 1.7 min on 4 vCPUs (AMD EPYC).", "VASP, SCAN single point with band energies (5 atoms, 108 k-points, bands at 86 k-points): 1.7 min on 4 vCPUs (AMD EPYC).", "Together these used 20 vCPU-minutes."]}}